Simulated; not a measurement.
{"formula": "DyAgTe2", "space_group": "P-42_1m", "property": "Seebeck coefficient against doping and temperature", "of": {"carriers": "holes"}, "method": {"name": "Boltzmann equation at a constant relaxation time, on HSE06's bands without spin–orbit coupling, as our own script fitted them to its levels and r²SCAN's", "program": "Our DFT code and BoltzTraP2 26.3.1", "known_error": "In our only tests with gaps over 1 eV in r²SCAN, on three oxides and TiCoSb, whose gaps reach 2.2 eV, it fell short of all 14 measured coefficients, typically by a third. Those tests were with spin–orbit coupling."}, "notes": ["BoltzTraP2 interpolated the bands from 179 k-points that symmetry leaves distinct, and misses further points near the edges by about 2 meV.", "Each mass is that of one parabolic band with as many holes and the same conductivity or Seebeck coefficient.", "The values without an axis are for grains of all orientations side by side.", "While one sign of carrier conducts, the coefficient depends on how the relaxation time changes with energy, and not on its length. The second set of values has scattering in proportion to the density of states, which in doped crystals missed measurements by more, nearly always falling short, and sometimes had the wrong sign.", "Doping only moves the Fermi level in the static crystal's bands, which is crude at 10²¹ per cm³. Phonon drag and polarons are left out, and whether the crystal can be so doped or so heated isn't calculated.", "The remaining notes are on the crystal's structure and ground state.", "Dy is calculated as trivalent, with its 4f electrons held in the core, so their moment and levels are left out. Its PAW file is pslibrary's, regenerated with an added f projector that was set by agreement with VASP.", "r²SCAN+rVV10 puts Cu's and Ag's filled d levels too high, so such a compound's gap is typically 0.6 to 1.1 eV too narrow, and can close.", "The ground state's values with spin–orbit coupling are our DFT code's without it, plus the changes that VASP finds in r²SCAN, since our DFT code can't add it with our PAW files that hold 4f electrons in the core."], "caution": "Some of these results are doubtful; see the notes after them.", "values": {"net_doping_per_cm3": [1e+18, 1e+19, 1e+20, 1e+21], "seebeck_coefficient_microvolt_per_K": {"300 K": [375, 188, 74, 43], "600 K": [489, 298, 154, 86], "900 K": [588, 394, 228, 126]}, "seebeck_coefficient_with_scattering_by_density_of_states_microvolt_per_K": {"300 K": [321, 140, 9, -1], "600 K": [408, 215, 51, 3], "900 K": [470, 274, 98, 12]}, "seebeck_coefficient_by_axis_microvolt_per_K": {"a": {"300 K": [375, 188, 77, 45], "600 K": [494, 303, 161, 89], "900 K": [597, 403, 237, 128]}, "c": {"300 K": [374, 187, 68, 39], "600 K": [482, 290, 141, 80], "900 K": [572, 378, 211, 121]}}, "conductivity_over_relaxation_time_1e18_per_ohm_m_s": {"300 K": [0.069, 0.68, 5.9, 44], "600 K": [0.063, 0.62, 5.6, 42], "900 K": [0.055, 0.55, 5.1, 40]}, "conductivity_over_relaxation_time_by_axis_1e18_per_ohm_m_s": {"a": {"300 K": [0.062, 0.61, 5.3, 46], "600 K": [0.057, 0.56, 5.2, 44], "900 K": [0.052, 0.52, 4.9, 41]}, "c": {"300 K": [0.083, 0.82, 6.9, 40], "600 K": [0.074, 0.73, 6.3, 39], "900 K": [0.062, 0.61, 5.5, 37]}}, "undoped_seebeck_coefficient_microvolt_per_K": {"900 K": 49}, "undoped_seebeck_coefficient_with_scattering_by_density_of_states_microvolt_per_K": {"900 K": 471}, "undoped_seebeck_coefficient_by_axis_microvolt_per_K": {"a": {"900 K": 316}, "c": {"900 K": -226}}, "undoped_conductivity_over_relaxation_time_1e18_per_ohm_m_s": {"900 K": 0.00088}, "undoped_conductivity_over_relaxation_time_by_axis_1e18_per_ohm_m_s": {"a": {"900 K": 0.00067}, "c": {"900 K": 0.0013}}, "undoped_carriers_of_each_sign_per_cm3": {"900 K": 8600000000000000.0}, "fermi_level_below_the_valence_band_top_eV": {"300 K": [-0.05, 0.03, 0.17, 0.43], "600 K": [-0.15, -0.03, 0.14, 0.41], "900 K": [-0.3, -0.12, 0.09, 0.37]}, "conductivity_mass_in_electron_masses": {"300 K": [0.41, 0.42, 0.48, 0.64], "600 K": [0.45, 0.46, 0.51, 0.67], "900 K": [0.51, 0.52, 0.55, 0.71]}, "seebeck_mass_in_electron_masses": {"300 K": [0.4, 0.4, 0.55, 1.5], "600 K": [0.48, 0.5, 0.68, 1.5], "900 K": [0.69, 0.71, 0.87, 1.6]}, "highest_power_factor_over_relaxation_time_1e10_W_per_m_K2_s": {"300 K": 8.2, "600 K": 31, "900 K": 63}, "doping_at_that_power_factor_per_cm3": {"300 K": 1e+21, "600 K": 1e+21, "900 K": 1e+21}, "seebeck_coefficient_at_that_power_factor_microvolt_per_K": {"300 K": 43, "600 K": 86, "900 K": 126}, "with_a_coefficient_of_at_least_100_microvolt_per_K": {"highest_power_factor_over_relaxation_time_1e10_W_per_m_K2_s": {"300 K": 2.6, "600 K": 26}, "doping_at_that_power_factor_per_cm3": {"300 K": 2e+19, "600 K": 6e+20}, "seebeck_coefficient_at_that_power_factor_microvolt_per_K": {"300 K": 128, "600 K": 100}}, "gap_of_these_bands_eV": 1.42}, "structure": {"cell": {"a": 7.088, "c": 4.623}, "sites": [["Ag", "2a", 0, 0, 0], ["Dy", "2c", 0, 0.5, 0.1953], ["Te", "4e", 0.203, 0.703, 0.7096]], "relaxed_in": "r²SCAN+rVV10", "starting_structure": "a calculated one from the Materials Project"}, "ground_state": {"method": "r²SCAN+rVV10", "program": "our DFT code", "energy_above_hull_meV_per_atom": 0, "magnetic_order_without_4f_moments": "none"}, "notes_on_the_results": {"notes": ["The bands are r²SCAN's, corrected by a fit to HSE06's own levels at 41 k-points. Near the edges the fit misses a point that is left out of it by about 6 meV, on average.", "The bands have a gap of 1.42 eV, against a gap of 1.08 eV in r²SCAN. The 4f electrons of Dy are held in the core. That leaves out their moments, which would scatter the carriers, and their levels, which may lie in the gap and trap them.", "Within 0.3 eV of their top, the valence bands have maxima at Γ (one valley) and at Γ (one valley, shared by 2 bands, 0.20 eV lower).", "These bands leave out spin–orbit coupling, which our DFT code can't give with the PAW files that we made to hold 4f in the core. It would change the coefficient wherever it splits or moves a band's edge. In VASP's r²SCAN, the bands have a gap of 1.01 eV with it, and a gap of 1.08 eV without.", "The undoped values hang on the gap, and the coefficient above all on the assumption that electrons and holes have the same relaxation time. At 900 K they hold only for a perfect crystal, since a real one's defects can outnumber so few carriers. At 300 and 600 K the gap is too wide for the sums to give them.", "The highest power factor is sought among the dopings of 10¹⁷ to 10²¹ per cm³ that give the coefficient the carriers' own sign, and leave the Fermi level within 0.5 eV of the gap. At 300, 600 and 900 K it is still rising at one of those limits. At 300 and 600 K its coefficient is under 100 μV/K in size, so the carriers' own conduction of heat would leave a poor thermoelectric.", "The remaining notes are on the crystal's structure and ground state.", "Learned potentials relaxed some other structures of this formula and put them higher, and DFT didn't calculate them, so one may still be lower."]}, "run_times": {"this_property": ["Our DFT code, r²SCAN single point, 2 runs (8 atoms): 8 s (48 k-points) and 11 s (160 k-points) on 4 vCPUs (Intel Xeon 6975P-C).", "Our DFT code, r²SCAN single point with band energies, 12 runs (8 atoms, 48 k-points): from 6 s (bands at 3 k-points) to 38 s (bands at 81 k-points) on 4 vCPUs, summing to 3.3 min.", "Gaussian-process model of a hybrid's correction to the bands, 3 runs: 1 s each on 4 vCPUs (AMD EPYC), summing to 3 s.", "Our DFT code, HSE06 single point with band energies, 2 runs (8 atoms, 45 k-points, light settings): 1.8 min (bands at 18 k-points) and 2.3 min (bands at 14 k-points) on 16 vCPUs (AMD EPYC).", "BoltzTraP2, band interpolation and Boltzmann transport (8 atoms, 9 bands, 179 irreducible k-points): 7 s on 4 vCPUs (AMD EPYC).", "BoltzTraP2, band interpolation and search for valleys (8 atoms, 9 bands, 179 irreducible k-points): 6 s on 4 vCPUs (AMD EPYC).", "Together these used 81 vCPU-minutes."]}}